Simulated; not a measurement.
{"step": "Al(N(CH3)3)* → Al* + N(CH3)3*", "face": "D0₂₃-ZrAl₃(110)", "about": "Part of a network of reactions for the thermal atomic layer deposition of ZrAl3 on itself. The slab was cut from the crystal at rev-vdW-DF2's lattice (a = 4.007, c = 17.296 Å), and is 8.6 Å thick, with its lowest 57% of atoms held and Al outermost. In rev-vdW-DF2 it had the lowest surface energy of 26 endings of 5 low-index faces that aren't polar, each in its smallest cell, at chemical potentials midway between those of the film's equilibria with its two neighbouring solids. In rev-vdW-DF2's tests of this slab with Cl, CO and an adatom, a finer k-mesh than the energies' moved an energy of adsorption by up to 0.03 eV (1.9%), a wider cell (where the site was the same) by 0.01 eV (0.7%), and more held layers by 0.05 eV (3.6%), where the percentages are of those energies' mean size. The film is taken to be this form of the crystal, though it may grow in another, or be amorphous.", "method": "Plane-wave PAW DFT in our DFT code. rev-vdW-DF2 made the structures and vibrations, from starts that learned potentials proposed, and r²SCAN+rVV10, optB88-vdW and RPBE are single points on those structures. optB88-vdW is close kin to rev-vdW-DF2, so their agreement shows little, and RPBE has no dispersion, so it binds large fragments too weakly. A star marks what is adsorbed. Each fragment is alone in its cell on a clean face, where a film that grows is crowded and rough. Energies are electronic, with no zero-point energy unless they say so. The slab is Al66Zr18, with its lowest 48 atoms held, in a cell of 1.47 nm² by 27.5 Å, with a dipole correction. Its k-mesh is 2×2 shifted for structures and 3×3 shifted for energies, which are extrapolated from a Gaussian smearing of 0.2 eV. Each energy had a search for lower electronic states. rev-vdW-DF2's also tested for a magnet, and the other methods have spin only where it found one. Wavenumbers are with the slab held still, so by the reduced mass the stretch of a bond to one of its atoms is too low, by up to about half where that atom is much the lighter. Reactants and products are each at their lowest found, and apart, from runs that aren't among those timed here. Atoms count as bonded within 1.22 times the sum of their covalent radii plus 0.1 Å, and hollows of different stacking aren't told apart.", "search": "The learned potential PET-MAD began 18 scans and 40 guesses with the bonds half made, and refined the lowest, which it also tried at 24 other places. Another learned potential climbed from 32 copies of the lowest tops. DFT tried 2 of the lowest paths, and a lower one may exist. Moves between sites and conformers are taken to be faster than the step. One calculator jumped between all these structures, which is the likely cause of any warning on its trajectory's energy.", "known_errors": ["Against 15 barriers of small molecules on Ru, Rh, Ir and NiAl, derived from measurements (three are those of functionals that match molecular beams, one of them RPBE), the mean absolute error was 0.41 eV (46% of the mean size) in rev-vdW-DF2, 0.50 (55%) in r²SCAN+rVV10, 0.35 (39%) in optB88-vdW and 0.16 (18%) in RPBE. On average rev-vdW-DF2 put the 7 from the gas 0.56 eV (77%) too low, the 5 splittings on the surface 0.29 eV (31%) too low and the 3 recombinations 0.28 eV (22%) too high. In rev-vdW-DF2, 29 differences between them of over 0.2 eV (0.87 on average) were 58% off, and 86% had the right sign. So rev-vdW-DF2 missed our pass mark (0.2 eV and 25%, with differences under 50% off and 85% right in sign). RPBE met it. Trends between faces are barely tested. No measured case had a halogen, a precursor or a large ligand, or was on Mo or a silicide.", "In all 26 whole reactions that were checked against tabulated enthalpies (of metal halides, carbonyls and RuO₄), all four methods put the way from the gaseous precursor to the film too far uphill, by a mean 1.6 to 1.9 eV a molecule (47% to 57% of the mean size). Their spread doesn't show this error, and how it's shared among the steps is unknown.", "A random 162 steps were searched again on PET-MAD alone, about three times as hard and from another seed. In rev-vdW-DF2 its top was over 0.1 eV lower (about 14% of a typical barrier) in 24, and that much higher in 11. Only 10 of the lower ones were converged saddles that lead to the products, and those were at most 0.5 eV lower.", "As a test of the program alone, VASP made r²SCAN+rVV10 single points on the same structures for 1099 steps of smaller fragments without spin. Its barriers differed from our DFT code's by a mean 0.004 eV (0.6% of their mean size), and by at most 0.03."], "outcome": "The top is a saddle that was converged on DFT's forces, with a negative curvature along its mode. DFT relaxations from its two sides gave the structures before and after it. Those could stop at 0.05 eV/Å, so either may be a shelf and no true minimum.", "top_above_the_reactants_eV": {"rev-vdW-DF2": 0.4, "r²SCAN+rVV10": 0.57, "optB88-vdW": 0.36, "RPBE": 0.33, "range": "0.24 eV, 58% of their mean size (0.21 eV without RPBE)"}, "reaction_energy_eV": {"rev-vdW-DF2": -0.34, "r²SCAN+rVV10": -0.28, "optB88-vdW": -0.35, "RPBE": -0.18, "range": "0.17 eV, 59% of their mean size (0.07 eV without RPBE)", "signs": "agree"}, "rates": {"about": "By transition-state theory, at kT/h over the highest in free energy of the top and the two sides, with no tunnelling, diffusion or count of equivalent paths. Where two fragments meet, a constant is per site, and is to be multiplied by both coverages. The adsorbate's atoms vibrate harmonically on a rigid slab, with imaginary modes and those under 50 cm⁻¹ raised to that, which understates the entropy of what is loosely bound.", "°C": [200, 300, 400], "forward": {"rev-vdW-DF2_zero_point_change_to_the_top_eV": -0.06, "rev-vdW-DF2_prefactor_over_the_top_at_300_°C_per_s": "1.3e+13", "log10_rate_constant_per_s": {"rev-vdW-DF2": [9.4, 10.1, 10.6], "r²SCAN+rVV10": [7.6, 8.6, 9.3], "optB88-vdW": [9.8, 10.4, 10.9], "RPBE": [10.2, 10.7, 11.1], "range": [2.6, 2.1, 1.8], "range_without_RPBE": [2.2, 1.8, 1.6]}}, "backward": {"rev-vdW-DF2_zero_point_change_to_the_top_eV": -0.05, "rev-vdW-DF2_prefactor_over_the_top_at_300_°C_per_s": "2.0e+13", "log10_rate_constant_per_s": {"rev-vdW-DF2": [5.9, 7.3, 8.2], "r²SCAN+rVV10": [4.7, 6.3, 7.3], "optB88-vdW": [6.1, 7.4, 8.3], "RPBE": [8.3, 9.2, 9.9], "range": [3.6, 2.9, 2.6], "range_without_RPBE": [1.4, 1.1, 1.0]}}}, "in_rev-vdW-DF2": {"apart": {"Al(N(CH3)3)*": "Al to 5 Al", "Al*": "Al to 5 Al", "N(CH3)3*": "N to 1 Al"}, "along_the_path": {"before": {"eV_against_the_top_on_the_structures_mesh": -0.42, "parting_Al1–N6_Å": 2.13, "bonded": "Al to 5 Al"}, "top": {"eV_against_the_top_on_the_structures_mesh": 0.0, "parting_Al1–N6_Å": 3.15, "bonded": "Al to 5 Al"}, "after": {"eV_against_the_top_on_the_structures_mesh": -0.44, "parting_Al1–N6_Å": 3.66, "bonded": "Al to 5 Al and 1 Zr; N to 1 Al"}}, "at_the_top": {"bonds_to_the_slab_Å": {"Al1–Al(s)": [2.62, 2.76, 2.81, 2.85, 2.85]}, "own_bonds_Å": {"C2–N6": 1.46, "N6–C7": 1.46, "N6–C11": 1.46}, "bader_charge_e": 0.04, "bader_charges_e": {"Al1": 0.08, "C2": 0.33, "N6": -0.98, "C7": 0.33, "C11": 0.32}, "work_function_eV": {"clean": 4.21, "with_it": 3.84}, "largest_move_of_a_slab_atom_Å": 0.43, "wavenumbers_cm-1": "36i 44 53 64 89 102 112 197 213 253 269 283 375 415 417 811 1021 1023 1032 1077 1078 1166 1250 1258 1386 1389 1419 1421 1425 1428 1442 1450 1455 2830 2835 2844 2951 2956 2966 2998 3000 3010", "structure_Å": "Al1 0.00 0.00 1.07; C2 -2.63 -1.43 3.39; H3 -3.15 -1.60 4.36; H4 -1.69 -2.00 3.40; H5 -3.26 -1.82 2.58; N6 -2.35 -0.02 3.16; C7 -1.45 0.52 4.18; H8 -0.52 -0.07 4.21; H9 -1.20 1.56 3.94; H10 -1.92 0.49 5.19; C11 -3.58 0.76 3.09; H12 -3.34 1.80 2.83; H13 -4.13 0.76 4.06; H14 -4.24 0.35 2.32; Al(s) 0.09 0.00 -1.55; Al(s) 0.60 -2.50 0.06; Al(s) 2.57 -0.48 0.03; Al(s) -0.48 2.51 -0.20; Al(s) -2.47 0.52 -0.25"}}, "run_times": ["a search for a fragment's poses with the learned potential PET-MAD (98 atoms): 875 s on 16 vCPUs (Intel Xeon).", "a search for a step's saddles with the learned potential PET-MAD (98 atoms): 1,501 s on 16 vCPUs (AMD EPYC).", "rev-vdW-DF2 search for a saddle and its ends in our DFT code, with the learned potential PET-MAD choosing the steps (98 atoms): 747 s on 16 vCPUs (Intel Xeon).", "rev-vdW-DF2 relaxation of a slab in our DFT code (84 atoms): 34 s on 16 vCPUs (Intel Xeon).", "rev-vdW-DF2 single point on a slab in our DFT code, with a search for lower electronic states, 3 runs (84 to 98 atoms): 20 to 544 s each on 16 vCPUs (AMD EPYC, Intel Xeon).", "r²SCAN+rVV10 single point on a slab in our DFT code, with a search for lower electronic states, 2 runs (84 to 98 atoms): 112 to 251 s each on 16 vCPUs (AMD EPYC, Intel Xeon).", "optB88-vdW single point on a slab in our DFT code, with a search for lower electronic states, 2 runs (84 to 98 atoms): 36 to 71 s each on 16 vCPUs (AMD EPYC).", "RPBE single point on a slab in our DFT code, with a search for lower electronic states, 2 runs (84 to 98 atoms): 30 to 66 s each on 16 vCPUs (AMD EPYC, Intel Xeon).", "searches for saddles and their ends with a learned potential, and not DFT (98 atoms): 35 s on one shared H100.", "rev-vdW-DF2 force constants of an adsorbate by finite differences in our DFT code, 3 runs (98 atoms): 357 to 912 s each on 16 vCPUs (AMD EPYC, Intel Xeon)."]}